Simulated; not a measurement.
{"material": "A monolayer of In₂O₃, of α-In₂Se₃'s type", "series": ["Monolayers of α-In₂Se₃'s type, with X and In: the element X changes", "Monolayers of α-In₂Se₃'s type, with O and X: the element X changes"], "method": "Plane-wave PAW DFT in VASP, with static nuclei and a dipole correction, for a free-standing layer. It's relaxed in r²SCAN+rVV10 at 700 eV and 12×12 k-points, and everything is relaxed again in each of r²SCAN, PBEsol and LDA. In r²SCAN+rVV10, r²SCAN, PBEsol and LDA, in which some of its forms have small gaps, the energies of its path and forms are instead from single points on those structures, with 24×24 k-points. The search's forms have no such points. The polar form's lattice is relaxed. HSE06 gives single points on the r²SCAN+rVV10 structures, at 450 eV and 9×9 k-points. Levels are generalised Kohn–Sham ones, on the mesh and the lines of symmetry, or for HSE06 on its mesh and at the main method's edges and valleys. Spin–orbit coupling is left out unless it's named, and starts with spin were tried in r²SCAN+rVV10. The layer's type of structure is assumed, and it may never have been made in that form. The polar form is tested by shaking it and relaxing it again without symmetry, in one cell. A reversal is the same in every cell, on the polar form's lattice. Its path is a climbing-image elastic band without symmetry, by way of the lowest of several forms that lie midway between the polarities. Any other of those that lies under that band's top gets a band too, and the lowest top, to within 1%, is the barrier. It's tested for a lower way beside it, by its curvatures or, if it's a midway form, by a shake. HSE06's barrier is only the highest of its energies at the summits and wells of r²SCAN+rVV10's path, and not its own saddle's. Real layers switch by nuclei and moving walls, so the barrier gives no coercive field or Curie temperature. The FFT grids are set by hand, so that compared runs share them, and VASP warns wherever one is under its accurate size.", "definitions": "The cell is hexagonal, with 5 atoms. In the polar form the planes are stacked as AbBcA from the bottom, so that the lower metal is fourfold and the upper one sixfold, and reversal swaps those. The polar shift is the middle anion's height over the metals' mean. A metal counts as sixfold if its second distance to that anion is under 1.38 times its first, unless both metals' are over 1.3 times and they have slid over 0.3 of the lattice constant from the stacking AbCaB. The potential's step is the electrostatic potential in the vacuum above less that below, and so is positive where the dipole points up. An electron's vacuum level is that much higher below than above. The polarisation is the dipole per area, which is ε₀ times the step. The barrier is the top of the path over the polar form, with that form's lattice held.", "known_errors": ["Against measurements, r²SCAN+rVV10's mean absolute error, as a share of their mean, is 0.4% for lattice constants (16 values; 8% in changes between like cases, with 15 of 16 the right way; mark met); 21% for polar displacements in the types of NbOI₂ and CuInP₂S₆ (8 values, mostly too low; 33% in changes between like cases, with 5 of 5 the right way; mark missed); 5% for the metals' pairing in NbOI₂'s type (3 values, mostly too high; 16% in changes between like cases, with 3 of 3 the right way; mark met); and it's right on whether one cell is polar, antipolar or centred for 17 of 17 compounds (mark met). The marks are our own, and were set beforehand. Nearly all those measurements are of bulk crystals, and some at room temperature. They don't include the lattices of SnS, SnSe, GeS or GeSe, on which the methods differ far more.", "Polarisations and barriers weren't checked against measurements. In an early sample of these monolayers, r²SCAN+rVV10's barriers differ from the RPA's by 4.6% (4 cases, mostly above, and 8% at worst). A barrier depends steeply on the lattice. Repeats with other shakes and four times the search found no lower form, and moved the relaxed barriers by up to 0.2 meV a cell in SnS, GeSe and In₂Se₃, and 2.5 meV (0.9%) in CuInP₂S₆.", "In an early sample, Quantum ESPRESSO differs from VASP by 0.1% (2 cases, mostly below, and 0.8% at worst) in the polarisation, and 3.0% (2 cases, and 47% at worst) in the barrier. Each such percentage is the sum of the differences' sizes over the sum of the values'. A later case can differ by more than the sample's worst.", "Band edges and gaps weren't checked against measurements. These methods' gaps, HSE06's included, are usually under a free layer's quasiparticle gap."], "verdict": {"r²SCAN+rVV10": "The polar form survives a small shake, but its path of reversal runs downhill from it, with no barrier.", "r²SCAN": "The polar form is a local minimum.", "PBEsol": "The polar form is a local minimum.", "LDA": "The polar form is a local minimum.", "methods_agree_on_whether_it_has_a_stable_polar_form": "no", "lower_forms": "Another form, listed below or met on the path of reversal, lies under it by at least 398 meV a cell in r²SCAN+rVV10, 352 meV a cell in r²SCAN, 323 meV a cell in PBEsol and 363 meV a cell in LDA."}, "form_relaxed_from_a_polar_start": {"r²SCAN+rVV10": {"lattice_A": [3.377], "thickness_A": 4.83, "polar_shift_A": 0.333}, "r²SCAN": {"lattice_A": [3.386], "thickness_A": 4.83, "polar_shift_A": 0.332}, "PBEsol": {"lattice_A": [3.379], "thickness_A": 4.85, "polar_shift_A": 0.343}, "LDA": {"lattice_A": [3.352], "thickness_A": 4.79, "polar_shift_A": 0.344}, "r²SCAN+rVV10_bonds_A": ["In: 1 O at 2.00, 3 O at 2.09", "In: 3 O at 2.09, 3 O at 2.36"], "polarisation_pC_per_m": {"r²SCAN+rVV10": -22.03, "r²SCAN": -21.92, "PBEsol": -19.74, "LDA": -20.59, "HSE06": -24.58}, "potential's_step_V": {"r²SCAN+rVV10": -2.488, "r²SCAN": -2.475, "PBEsol": -2.229, "LDA": -2.325, "HSE06": -2.776}, "gap_eV": {"r²SCAN+rVV10": 0.641, "r²SCAN": 0.648, "PBEsol": 0.361, "PBEsol with spin–orbit coupling": 0.356, "LDA": 0.328, "HSE06": 1.37}, "valence_and_conduction_edges_against_the_vacuum_above_eV": {"r²SCAN+rVV10": [-8.296, -7.655], "r²SCAN": [-8.241, -7.593], "PBEsol": [-7.978, -7.618], "PBEsol with spin–orbit coupling": [-7.974, -7.617], "LDA": [-8.266, -7.939], "HSE06": [-9.085, -7.714]}, "their_places": {"r²SCAN+rVV10": ["K", "Γ"], "PBEsol with spin–orbit coupling": ["K", "Γ"], "HSE06": ["Γ", "Γ"]}}, "other_forms'_energies_on_that_lattice_meV_per_cell": {"with sixfold metals and the middle anion centred (AbCaB)": {"r²SCAN+rVV10": -364.64, "r²SCAN": -316.33, "PBEsol": -290.25, "LDA": -331.51, "HSE06": -258.25}, "polar, but stacked as AbBaC": {"r²SCAN+rVV10": -3.27, "r²SCAN": -3.45, "PBEsol": -1.01, "LDA": -0.83}}, "other_forms'_energies_on_their_own_lattices_meV_per_cell": {"with sixfold metals and the middle anion centred (AbCaB)": {"r²SCAN+rVV10": -398.21, "r²SCAN": -352.03, "PBEsol": -322.65, "LDA": -362.56}, "polar, but stacked as AbBaC": {"r²SCAN+rVV10": -3.34, "r²SCAN": -3.54, "PBEsol": -1.04, "LDA": -0.86}}, "reversal_with_the_lattice_held": {"barrier_meV_per_cell": {"r²SCAN": 0.44, "PBEsol": 0.79, "LDA": 0.41}, "deeper_well": "In r²SCAN, PBEsol and LDA this path passes through a deeper well, out of which the climb is greater than the barrier.", "methods_agree_that_the_top_is_above_the_polar_form": "yes", "route": {"r²SCAN": "By the form with sixfold metals and the middle anion centred (AbCaB), with a top on each side of that.", "PBEsol": "By the form with sixfold metals and the middle anion centred (AbCaB), with a top on each side of that.", "LDA": "By the form with sixfold metals and the middle anion centred (AbCaB), with a top on each side of that."}}, "other_forms_in_larger_cells": {"search": "The learned potential PET-MAD relaxed 96 shaken starts in cells of 1×1, 2×1, 1×2, 3×1 and 2×2, on the polar form's lattice. r²SCAN+rVV10 then roughly relaxed its lowest other forms, which can lead back to one that is listed above.", "r²SCAN+rVV10": [{"cell": "2×1", "energy_over_the_polar_form_meV_per_cell": -364.0, "space_group_within_0.1_A": "P-3m1", "size_of_its_step_V": 0.01, "thickness_A": 4.39}, {"cell": "1×1", "energy_over_the_polar_form_meV_per_cell": -364.0, "space_group_within_0.1_A": "P-3m1", "size_of_its_step_V": 0.01, "thickness_A": 4.38}]}, "r²SCAN+rVV10_structure_relaxed_from_a_polar_start": {"cell_A": [[2.9248, -1.6886, 0.0], [2.9248, 1.6886, 0.0], [0.0, 0.0, 19.0]], "fractional_positions": {"O": "0.0000 0.0000 0.3728; 0.3333 0.3333 0.5170; 0.0000 0.0000 0.6272", "In": "0.3333 0.3333 0.4117; 0.6667 0.6667 0.5873"}}, "run_times": ["r²SCAN+rVV10 relaxation in VASP, 6 runs (5 atoms): 157 to 1,499 s each on 8 vCPUs (AMD EPYC, Intel Xeon).", "r²SCAN+rVV10 single point and bands in VASP (5 atoms): 119 s on 16 vCPUs (AMD EPYC).", "r²SCAN+rVV10 relaxation in VASP, 4 runs (5 atoms): 449 to 745 s each on 32 vCPUs (AMD EPYC, Intel Xeon).", "r²SCAN+rVV10 relaxation in VASP, 9 runs (5 to 10 atoms): 150 to 1,851 s each on 16 vCPUs (AMD EPYC, Intel Xeon).", "r²SCAN+rVV10 elastic band in VASP (5 atoms): 1,801 s on 32 vCPUs (Intel Xeon).", "r²SCAN+rVV10 single points in VASP, 6 runs (5 to 10 atoms): 117 to 296 s each on 16 vCPUs (AMD EPYC, Intel Xeon).", "r²SCAN+rVV10 single points in VASP, 14 runs (5 atoms): 140 to 708 s each on 32 vCPUs (AMD EPYC, Intel Xeon).", "r²SCAN relaxation in VASP, 5 runs (5 atoms): 131 to 452 s each on 8 vCPUs (AMD EPYC, Intel Xeon).", "r²SCAN single point and bands in VASP (5 atoms): 70 s on 16 vCPUs (Intel Xeon).", "r²SCAN relaxation in VASP, 4 runs (5 atoms): 675 to 752 s each on 32 vCPUs (AMD EPYC).", "r²SCAN relaxation in VASP, 6 runs (5 atoms): 824 to 1,754 s each on 16 vCPUs (AMD EPYC, Intel Xeon).", "r²SCAN elastic band in VASP, 2 runs (5 atoms): 872 to 1,897 s each on 32 vCPUs (AMD EPYC).", "r²SCAN single points in VASP, 5 runs (5 atoms): 98 to 238 s each on 16 vCPUs (AMD EPYC, Intel Xeon).", "r²SCAN single points in VASP, 14 runs (5 atoms): 144 to 573 s each on 32 vCPUs (AMD EPYC, Intel Xeon).", "PBEsol relaxation in VASP, 11 runs (5 atoms): 60 to 748 s each on 8 vCPUs (AMD EPYC, Intel Xeon).", "PBEsol single point and bands in VASP (5 atoms): 120 s on 8 vCPUs (AMD EPYC).", "PBEsol single point and bands with spin–orbit coupling in VASP (5 atoms): 188 s on 32 vCPUs (AMD EPYC).", "PBEsol relaxation in VASP, 4 runs (5 atoms): 422 to 766 s each on 16 vCPUs (AMD EPYC, Intel Xeon).", "PBEsol elastic band in VASP (5 atoms): 841 s on 32 vCPUs (AMD EPYC).", "PBEsol single points in VASP, 11 runs (5 atoms): 49 to 306 s each on 16 vCPUs (AMD EPYC, Intel Xeon).", "PBEsol single points in VASP, 8 runs (5 atoms): 111 to 179 s each on 32 vCPUs (AMD EPYC, Intel Xeon).", "LDA relaxation in VASP, 11 runs (5 atoms): 53 to 676 s each on 8 vCPUs (AMD EPYC, Intel Xeon).", "LDA single point and bands in VASP (5 atoms): 72 s on 8 vCPUs (Intel Xeon).", "LDA relaxation in VASP, 4 runs (5 atoms): 385 to 568 s each on 16 vCPUs (AMD EPYC, Intel Xeon).", "LDA elastic band in VASP (5 atoms): 1,118 s on 32 vCPUs (AMD EPYC).", "LDA single points in VASP, 11 runs (5 atoms): 43 to 223 s each on 16 vCPUs (AMD EPYC, Intel Xeon).", "LDA single points in VASP, 8 runs (5 atoms): 98 to 216 s each on 32 vCPUs (AMD EPYC, Intel Xeon).", "HSE06 single point in VASP, 2 runs (5 atoms): 385 to 924 s each on 32 vCPUs (AMD EPYC).", "r²SCAN+rVV10 single points with spin in VASP (5 atoms): 460 s on 8 vCPUs (AMD EPYC).", "a search for other forms with the learned potential PET-MAD (20 atoms): 111 s on 16 vCPUs (Intel Xeon).", "r²SCAN+rVV10 single points in VASP (5 atoms): 77 s on 8 vCPUs (Intel Xeon)."]}